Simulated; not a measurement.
{"formula": "C13H11CuNO4", "space_group": "Cc", "property": "electric field gradients and quadrupole couplings", "method": {"name": "r²SCAN+rVV10", "program": "dft", "known_error": "In our tests on 74 crystals, none a known magnet or with a U, 83 quadrupole couplings lay typically 10% from the measured ones, but small ones can be far off, and in four salts with nearly degenerate d orbitals Fe's Mössbauer splittings were mostly 1.6 to 3 times too large."}, "notes": ["The gradients are for atoms at rest. Vzz is the tensor's principal value of largest size. A coupling is the size of eQVzz/h, for the isotope's tabulated quadrupole moment Q (Stone, IAEA, INDC(NDS)-0833, 2021). A site's number counts its element's sites in the structure's order.", "The gradients are those of the magnetic state, whose order, uneven filling of the orbitals or slight distortion can give a site a gradient or an asymmetry that the structure's symmetry forbids. Where it makes a site's atoms differ, the largest is given. An NQR line leaves out the hyperfine field of that order, which would split it.", "Our tests had no ²H, and no ¹⁴N in a molecule. Where water or a CH₃, NH₃ or NH₄ group turns, a measured coupling is an average, and can be far smaller.", "The remaining notes are on the crystal's structure and ground state.", "r²SCAN binds monovalent Cu in oxides too weakly against divalent Cu and the metal, by about 0.1 eV for each Cu atom in our test against measurement. So it makes Cu₂O unstable against CuO and Cu, though the real one is stable.", "Without a U, the gap in r²SCAN+rVV10 of a compound with moments on an open d shell can be several times too narrow.", "r²SCAN+rVV10 can choose the wrong magnetic order, or give one to a crystal that really has none."], "caution": "Some of these results are doubtful; see the notes after them.", "values": {"sites": {"N": {"Vzz_1e21_V_per_m2": -4.19, "asymmetry": 0.75, "isotope": "14N", "quadrupole_coupling_size_MHz": 2.07, "highest_NQR_line_MHz": 1.94}, "H1": {"Vzz_1e21_V_per_m2": 2.76, "asymmetry": 0.06, "isotope": "2H", "quadrupole_coupling_size_MHz": 0.191, "highest_NQR_line_MHz": 0.146}, "H2": {"Vzz_1e21_V_per_m2": 2.91, "asymmetry": 0.14, "isotope": "2H", "quadrupole_coupling_size_MHz": 0.201, "highest_NQR_line_MHz": 0.158}, "H3": {"Vzz_1e21_V_per_m2": 2.85, "asymmetry": 0.07, "isotope": "2H", "quadrupole_coupling_size_MHz": 0.197, "highest_NQR_line_MHz": 0.151}, "H4": {"Vzz_1e21_V_per_m2": 2.86, "asymmetry": 0.05, "isotope": "2H", "quadrupole_coupling_size_MHz": 0.198, "highest_NQR_line_MHz": 0.151}, "H5": {"Vzz_1e21_V_per_m2": 2.67, "asymmetry": 0.08, "isotope": "2H", "quadrupole_coupling_size_MHz": 0.185, "highest_NQR_line_MHz": 0.142}, "H6": {"Vzz_1e21_V_per_m2": 2.9, "asymmetry": 0.09, "isotope": "2H", "quadrupole_coupling_size_MHz": 0.2, "highest_NQR_line_MHz": 0.155}, "H7": {"Vzz_1e21_V_per_m2": 2.7, "asymmetry": 0.08, "isotope": "2H", "quadrupole_coupling_size_MHz": 0.187, "highest_NQR_line_MHz": 0.144}, "H8": {"Vzz_1e21_V_per_m2": 2.71, "asymmetry": 0.08, "isotope": "2H", "quadrupole_coupling_size_MHz": 0.187, "highest_NQR_line_MHz": 0.144}, "H9": {"Vzz_1e21_V_per_m2": 3.17, "asymmetry": 0.12, "isotope": "2H", "quadrupole_coupling_size_MHz": 0.219, "highest_NQR_line_MHz": 0.171}, "H10": {"Vzz_1e21_V_per_m2": 2.91, "asymmetry": 0.07, "isotope": "2H", "quadrupole_coupling_size_MHz": 0.201, "highest_NQR_line_MHz": 0.154}, "H11": {"Vzz_1e21_V_per_m2": 2.83, "asymmetry": 0.06, "isotope": "2H", "quadrupole_coupling_size_MHz": 0.196, "highest_NQR_line_MHz": 0.15}, "Cu": {"Vzz_1e21_V_per_m2": -6.79, "asymmetry": 0.34, "Vzz_axis": "at 87° to its shortest bond (to N)", "isotope": "63Cu", "quadrupole_coupling_size_MHz": 36.1, "highest_NQR_line_MHz": 18.4}, "C1": {"Vzz_1e21_V_per_m2": 2.8, "asymmetry": 0.18}, "C2": {"Vzz_1e21_V_per_m2": 0.57, "asymmetry": 0.77}, "C3": {"Vzz_1e21_V_per_m2": 2.97, "asymmetry": 0.29}, "C4": {"Vzz_1e21_V_per_m2": 2.36, "asymmetry": 0.16}, "C5": {"Vzz_1e21_V_per_m2": -3.1, "asymmetry": 0.91}, "C6": {"Vzz_1e21_V_per_m2": 3.03, "asymmetry": 0.17}, "C7": {"Vzz_1e21_V_per_m2": 2.65, "asymmetry": 0.27}, "C8": {"Vzz_1e21_V_per_m2": 3.36, "asymmetry": 0.31}, "C9": {"Vzz_1e21_V_per_m2": 2.39, "asymmetry": 0.25}, "C10": {"Vzz_1e21_V_per_m2": 2.5, "asymmetry": 0.42}, "C11": {"Vzz_1e21_V_per_m2": 3.84, "asymmetry": 0.4}, "C12": {"Vzz_1e21_V_per_m2": 2.72, "asymmetry": 0.19}, "C13": {"Vzz_1e21_V_per_m2": 3.43, "asymmetry": 0.36}, "O1": {"Vzz_1e21_V_per_m2": 9.89, "asymmetry": 0.62, "isotope": "17O", "quadrupole_coupling_size_MHz": 6.12, "highest_NQR_line_MHz": 1.72}, "O2": {"Vzz_1e21_V_per_m2": -12.8, "asymmetry": 0.43, "isotope": "17O", "quadrupole_coupling_size_MHz": 7.93, "highest_NQR_line_MHz": 2.3}, "O3": {"Vzz_1e21_V_per_m2": 12.0, "asymmetry": 0.57, "isotope": "17O", "quadrupole_coupling_size_MHz": 7.44, "highest_NQR_line_MHz": 2.11}, "O4": {"Vzz_1e21_V_per_m2": -12.8, "asymmetry": 0.59, "isotope": "17O", "quadrupole_coupling_size_MHz": 7.92, "highest_NQR_line_MHz": 2.24}}}, "structure": {"cell": {"a": 6.929, "b": 28.606, "c": 5.687, "beta": 101.71}, "sites": [["N", "4a", -0.0037, 0.0837, 0.0189], ["H", "4a", 0.0577, 0.4073, 0.0952], ["H", "4a", 0.0735, 0.4783, 0.848], ["H", "4a", 0.2548, 0.2091, 0.0646], ["H", "4a", 0.1989, 0.2628, 0.7545], ["H", "4a", 0.2208, 0.4457, 0.527], ["H", "4a", 0.2763, 0.3167, 0.09], ["H", "4a", 0.2755, 0.3947, 0.7036], ["H", "4a", 0.3334, 0.3659, 0.3201], ["H", "4a", 0.4277, 0.0214, 0.8034], ["H", "4a", 0.4351, 0.2481, 0.4899], ["H", "4a", 0.472, 0.1521, 0.2732], ["Cu", "4a", 0.2202, 0.0461, 0.1293], ["C", "4a", 0.0621, 0.1622, 0.5223], ["C", "4a", 0.1124, 0.1274, 0.7089], ["C", "4a", 0.1488, 0.2037, 0.1786], ["C", "4a", 0.1958, 0.1711, 0.3666], ["C", "4a", 0.295, 0.1036, 0.7362], ["C", "4a", 0.3391, 0.2812, 0.7877], ["C", "4a", 0.3392, 0.4266, 0.6447], ["C", "4a", 0.375, 0.1457, 0.3978], ["C", "4a", 0.3834, 0.3122, 0.9771], ["C", "4a", 0.4236, 0.1133, 0.5751], ["C", "4a", 0.4136, 0.4577, 0.8607], ["C", "4a", 0.4724, 0.2727, 0.6368], ["C", "4a", 0.4732, 0.3847, 0.3537], ["O", "4a", 0.0905, 0.0269, 0.388], ["O", "4a", 0.3003, 0.4667, 0.9981], ["O", "4a", 0.3559, 0.0722, 0.8991], ["O", "4a", 0.4568, 0.0088, 0.2356]], "relaxed_in": "r²SCAN+rVV10", "starting_structure": "a measured one from the Crystallography Open Database"}, "ground_state": {"method": "r²SCAN+rVV10", "program": "dft", "energy_above_hull_meV_per_atom": 192, "magnetic_order": "ferromagnetic", "kind_of_order_is_decided_in_this_method": false}, "notes_on_the_results": {"notes": ["By Löwdin's projections, Cu's d orbitals hold 9.29 electrons, and dxy + dx²−y² − (dxz + dyz)/2 − dz² is −0.56, with z along the axis of Vzz. These counts move charge from anions to cations, so they compare only between sites with like neighbours, and to about 0.03 electron. A positive imbalance makes Vzz more positive, but uneven p orbitals, which aren't counted, often outweigh it.", "Where the asymmetry is near 1, Vzz's sign and axis say little.", "The remaining notes are on the crystal's structure and ground state.", "Its volume ends 6% smaller than in the measured structure from which it began. The calculation leaves out thermal and zero-point expansion.", "The magnetic order is undecided, since the lowest states are too close to rank with confidence."]}, "run_times": {"this_property": ["r²SCAN+rVV10 single point with electric field gradients (60 atoms, 80 k-points, spin-polarised): 2.0 min on 16 vCPUs (AMD EPYC).", "r²SCAN+rVV10 single point (60 atoms, 80 k-points, spin-polarised): 2.5 min on 16 vCPUs (AMD EPYC).", "Together these used 72 vCPU-minutes."]}}